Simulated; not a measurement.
{"formula": "Ni3CrSe2S2", "space_group": "Cmm2", "property": "plasma frequency and Fermi velocity", "method": {"name": "r²SCAN", "program": "The DFT code and BoltzTraP2 26.3.1", "known_error": "In our tests on 28 metals, its plasma frequencies missed the measured ones by 13% in the median and were mostly too high, most of all in the magnets Fe and FeSn, at 1.7 and 2.6 times the measured."}, "notes": ["BoltzTraP2 interpolated the bands from 244 irreducible k-points. The sums over the Fermi surface are at 300 K, without spin–orbit coupling. The plasma frequency is Drude's, unscreened. All electrons are taken to have one mean free path λ, which isn't calculated. Correlations that make electrons heavier are left out.", "These are the figures of the magnetic order that is given, and can change much with that order.", "The remaining notes are on the crystal's structure and ground state.", "Without a U, r²SCAN can turn an insulating sulfide or selenide with moments into a metal, as r²SCAN did GaV₄S₈ in our tests, though most such metals had no gap in HSE06 either.", "r²SCAN can give a metal moments that are too large, or that the real one lacks, and can choose the wrong order."], "caution": "The crystal's structure or ground state is in some doubt; see the notes after the results.", "structure": {"cell": {"a": 7.531, "b": 7.418, "c": 5.278}, "sites": [["Ni", "2a", 0, 0, 0], ["Ni", "4c", 0.25, 0.25, 0.475], ["Cr", "2a", 0, 0, 0.4933], ["Se", "4e", 0, 0.2549, 0.7401], ["S", "4d", 0.2321, 0, 0.254]], "relaxed_in": "r²SCAN", "starting_structure": "a calculated one from the Open Quantum Materials Database"}, "values": {"plasma_frequency_eV": 1.92, "rms_fermi_velocity_1e5_m_per_s": 1.85, "resistivity_times_mean_free_path_1e-16_ohm_m2": 27.2, "lowest_plasma_frequency_eV": 1.87, "highest_plasma_frequency_eV": 1.98, "resistivity_times_mean_free_path_along_best_axis_1e-16_ohm_m2": 25.3, "resistivity_times_mean_free_path_along_worst_axis_1e-16_ohm_m2": 28.2, "spin_polarisation_of_current_percent": -38}, "ground_state": {"method": "r²SCAN", "program": "dft", "energy_above_hull_meV_per_atom": 83, "magnetic_order": "ferrimagnetic", "kind_of_order_is_decided_in_this_method": false}, "notes_on_the_results": {"notes": ["The plasma frequency is 1.98 eV along a, 1.89 along b and 1.87 along c, with a root mean square of 1.92.", "The resistivity times λ is 25.3 × 10⁻¹⁶ Ω m² along a, 28.2 along b and 28.2 along c, with a harmonic mean of 27.2.", "The mean plasma frequency is 1.07 eV for the majority spin and 1.59 eV for the minority spin, which add in squares. In these sums the two spins have 0.11 and 0.65 states per eV and atom, with root-mean-square velocities of 2.75 and 1.66 × 10⁵ m/s. With one relaxation time, the current's spin polarisation is 38%, in favour of the minority spin.", "The remaining notes are on the crystal's structure and ground state.", "The magnetic order is undecided, since the lowest states are too close to rank with confidence."]}, "run_times": {"this_property": ["r²SCAN single point with band energies, 3 runs (8 atoms, 600 k-points, spin-polarised): from 29 s (bands at 244 k-points) to 44 s (bands at 320 k-points) on 16 vCPUs (AMD EPYC), summing to 1.8 min.", "BoltzTraP2, band interpolation and Boltzmann transport, 2 runs (8 atoms, 8 bands): 5 s (93 irreducible k-points) and 5 s (244 irreducible k-points) on 4 vCPUs (AMD EPYC).", "Together these used 29 vCPU-minutes."]}}